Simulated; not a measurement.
{"formula": "La2Pd2O5", "space_group": "P4_2/m", "property": "point defect", "of": {"defect": "interstitial O"}, "method": {"name": "r²SCAN supercell at one k-point, searched from several starting structures in PBEsol, corrected for its size, and set against HSE06's band edges", "program": "VASP 6.6.1, with our DFT code for the band edges and the permittivity, and pydefect 0.10.1 for the correction", "known_error": "This sort of defect wasn't checked systematically, but donors' levels deeper than 0.1 eV were 0.4 eV from measured ones on average, and anion vacancies' 0.6 eV; formation energies were 0.5 eV off for Schottky and Frenkel pairs, nearly all in halides, and a like calculation of neutral oxygen vacancies was 0.8 eV off."}, "notes": ["Charges from 0 to −2 were calculated, in a supercell of 72 atoms whose images lie 11.0 Å apart. There, at one mean-value k-point, away from Γ, VASP relaxed ten defect structures with PBEsol, and then, with r²SCAN, the best at each charge that the defect held. A relaxation stops, often at its first step in the second functional, once it is predicted to gain under 4 meV more in the first or 8 meV in the second, and that gain is counted. One that runs out of steps may have up to 50 meV left. The size correction (after Kumagai and Oba) uses a static permittivity of 17.4 to 18.0 by axis.", "O₂ is taken as no richer than at 1000 K and 1 bar, and all else is at 0 K.", "The remaining notes are on the crystal's structure and ground state.", "In our tests on compounds of Rh, Ir, Pd, Pt or Au with oxygen or a halogen, the gap in r²SCAN was typically 30 to 50% narrower than HSE06's, which may itself be too wide."], "caution": "Some of these results are doubtful; see the notes after them.", "structure": {"cell": {"a": 6.711, "c": 5.625}, "sites": [["La", "4j", 0.1078, 0.2632, 0], ["Pd", "4j", 0.4052, 0.6898, 0], ["O", "2e", 0, 0, 0.25], ["O", "8k", 0.2018, 0.5944, 0.2423]], "relaxed_in": "r²SCAN", "starting_structure": "a measured one from the Crystallography Open Database"}, "values": {"host_band_gap_eV": 2.87, "stable_charges": [0, -1, -2], "further_charges_may_be_stable": true, "transition_levels": [{"charges": "0/-1", "above_valence_band_eV": 1.83, "below_conduction_band_eV": 1.05}, {"charges": "-1/-2", "above_valence_band_eV": 2.6, "below_conduction_band_eV": 0.27}], "formation_energy_with_fermi_level_at_valence_band_top_eV": {"0": 1.67, "-1": 3.5, "-2": 6.1}, "formation_energy_with_fermi_level_in_mid_gap_eV": 1.67, "growth_for_these_energies": {"favours_the_defect": "most", "chemical_potentials_from_elements_at_0_K_eV": {"O": -1.1}, "in_equilibrium_with": ["O₂ gas at 1000 K and 1 bar"]}, "opposite_growth": {"chemical_potentials_from_elements_at_0_K_eV": {"O": -1.6}, "in_equilibrium_with": ["elemental Pd", "solid La₂O₃ from the Materials Project"], "adds_to_formation_energy_eV": 0.5}, "unpaired_electrons": {"0": 0, "-1": 1, "-2": 0}, "capture_of_a_carrier": {"charge_before": -1, "captures": "hole", "zero_phonon_line_eV": 1.83, "relaxation_energy_eV": 0.56, "mean_phonon_energy_meV": 55, "huang_rhys_factor": 10.2, "classical_barrier_to_nonradiative_capture_eV": 0.72, "emission_peak_if_radiative_eV": 1.27, "emission_width_at_300_K_eV": 0.46}}, "ground_state": {"method": "r²SCAN", "program": "our DFT code", "energy_above_hull_meV_per_atom": 0, "magnetic_order": "none"}, "notes_on_the_results": {"notes": ["Aligned by the mean electrostatic potential, HSE06's valence-band top lies 0.78 eV below r²SCAN's, and its conduction-band bottom 0.64 eV above r²SCAN's, whose gap is 1.45 eV with the supercell's settings. Unless it is said below, a deep level stays put while those edges move, so its depth changes by that edge's shift.", "At a charge of −2, it has 1 Pd at 2.23 Å, 4 La at 2.25 to 2.60 Å and 3 O at 2.42 to 2.72 Å. At a charge of −1, with one unpaired electron and 74% of the atoms' spin on one Pd and one O, it has 1 Pd at 2.06 Å, 4 La at 2.41 to 2.66 Å and 2 O at 2.45 Å. At a charge of 0, it has 1 Pd at 1.91 Å and 4 La at 2.60 to 2.71 Å.", "From its element at 0 K, whatever else that would form, it costs 1.10 eV less.", "At a charge of −1 the defect can capture a hole from the valence-band top, which frees 1.83 eV. The atoms then move, by 1.8 amu^½ Å in mass-weighted distance, and give 0.56 eV to phonons, so the emission peaks at 1.27 eV. Of that relaxation, 0.17 eV is the correction for the cell's size, mostly for the ions' polarisation beyond it. The motion and its forces are only those within the cell. By the forces that set off that motion, the phonons' mean energy is 55 meV, and so the Huang–Rhys factor is 10. That makes the band 0.41 eV wide at half its height in the cold, and 0.46 eV at 300 K. The two states' parabolas cross 0.72 eV up, which is the classical barrier to capture without light. Any error in HSE06's gap passes into these energies. Stiff modes rule the phonons' mean energy, so the Huang–Rhys factor is a lower bound. The hole is taken from its band's edge, though by this method it first traps itself in this crystal, by 0.23 eV, which would lower the zero-phonon line by as much. In our tests in GaN, this method's emission peaks were 0.15 to 0.9 eV too low.", "No run was made at a positive charge, since the search stops where PBEsol shows no level of the defect's own for more holes, so such a state isn't ruled out. That near the conduction-band bottom, and at so high a charge, (−1/−2) may not lie in the gap at all, given the error of the correction for the cell's size. Not every starting structure settled in the search for a distortion that traps a hole at a charge of −2, so a lower state at a charge of −1 may have been missed.", "The level (−1/−2) lies inside r²SCAN's own conduction band, and would leave the gap if it moved with that edge to HSE06's. Each charge's spin was chosen at a k-point that splits degenerate levels, and in PBEsol unless another came close there, so a higher one may be the true one. Only its likeliest places were calculated, so a lower one may have been missed. Only the nearest neighbours are listed, so longer bonds may be left out. In such a compound of Pd, HSE06's gap may be too wide as well as too narrow, and the levels' depths err with it. The edges' error also passes into the formation energies of charged states, and of those with a shallow or localised carrier."]}, "run_times": {"this_property": ["Our DFT code, r²SCAN single point (18 atoms, 36 k-points): 9 s on 4 vCPUs (AMD EPYC).", "Our DFT code, HSE06 single point with band energies (18 atoms, 54 k-points, bands at 2 k-points): 1.9 min on 16 vCPUs (AMD EPYC).", "Our DFT code, r²SCAN single point with band energies (18 atoms, 90 k-points, bands at 4 k-points): 11 s on 4 vCPUs (AMD EPYC).", "Our DFT code, r²SCAN DFPT Γ-point phonons, permittivity and Born charges with their ground state (18 atoms, 54 k-points, further k-points of its own for the field's response): 55 s on 16 vCPUs (AMD EPYC).", "pydefect, finite-size charge corrections, 8 runs: 1 to 5 s each on 4 vCPUs, summing to 20 s.", "Its runs, timed or not, include those on the perfect crystal, and any on an element, but not those behind its hull of competing phases."]}}